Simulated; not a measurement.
{"series": "Crystals of Ga2 with 4 ligands bound by 1 C, 2 ligands bound by 2 O to 2 metal atoms", "what_changes": "the ligands, or the crystal's form", "about": "These values are gathered from the members' own records, and the series may have further members that aren't given here. A pair of members is compared in the methods that have both. The methods disagree on it if two put it in opposite orders, each by more than any stated margin, and it's otherwise too close to tell if one is within that margin. Signs are counted likewise. A percentage is null where the mean size is within the margin. Agreement between methods doesn't show that they're right.", "quantities": [{"quantity": "the static energy of sublimation, in kJ/mol", "methods_and_checks": ["Plane-wave PAW DFT in VASP 6.6.1, at 520 eV, without spin–orbit coupling. rev-vdW-DF2 relaxed the crystal, with its cell and in its starting symmetry unless a mode at Γ proved clearly unstable, and the free molecule. r²SCAN-D4, r²SCAN+rVV10 and, in all but the dearest crystals, PBE0-D4 are single points on those structures. The compound is taken to stay this crystal and to evaporate whole: melting, other crystal forms, the loss of a ligand and decomposition weren't calculated, so a value doesn't show that it can be sublimed. In a check against measurements, rev-vdW-DF2 met our marks for enthalpies and temperatures, but missed our mark for changes between like compounds. They're mostly halides, carbonyls, cyclopentadienyls and β-diketonates, with no amide or alkoxide. Some vibrations, single points and gases' shapes were redone after its first scores. On 69 measured crystals the enthalpy's mean error was 13% in rev-vdW-DF2, 13% in r²SCAN-D4, 19% in r²SCAN+rVV10 and 11% in PBE0-D4, with biases of +8%, +3%, +17% and +3%. Part of that is the measurements', as two of one compound differ by 13% on average, in the 39 that have several. In rev-vdW-DF2 the change between 92 like pairs was off by 14 kJ/mol (81% of its mean size), with the right sign in 40 of the 53 changes of 10 kJ/mol or more. On 29, the kelvins at which a measured pressure is reached were off by 8%, 12%, 8% and 12%, in that order of methods, and the pressures by a mean 1.0, 1.6, 1.0 and 1.7 powers of ten. For the 16 metal-organics, hypothetical packings included, log10 of the calculated pressure over the measured one averaged +1.2, +1.9, +0.1 and +2.4, and 9 M(acac)3's entropies of sublimation were 12 to 20% too high, which r²SCAN+rVV10's high enthalpies offset. Hypothetical packings were off by 24% in 25 enthalpies and 15% in 6 temperatures, in rev-vdW-DF2. The worst temperature, ZrBr4's, was off by -44%."], "members": [{"member": "Ga2(C4H7O2)2(Et)4 (C4H7O2 is CC(=O)C(C)[O-]; Et is C[CH2-]) in P-1, hypothetical, packed as its analogue in COD 7027569", "rev-vdW-DF2": 134.2, "r²SCAN-D4": 124.8, "r²SCAN+rVV10": 138.1, "PBE0-D4": 122.6}, {"member": "Ga2(C5H9O2)2(Et)4 (C5H9O2 is [O-]CC1CCCO1; Et is C[CH2-]) in P2_1/c, hypothetical, packed as its analogue in COD 4060160", "rev-vdW-DF2": 134.5, "r²SCAN-D4": 124.3, "r²SCAN+rVV10": 140.0, "PBE0-D4": 120.1}, {"member": "Ga2(C5H9O2)2(C4H9)4 (C5H9O2 is [O-]CC1CCCO1; C4H9 is [CH2-]C(C)C) in P-1, hypothetical, packed as its analogue in COD 4060161", "rev-vdW-DF2": 169.8, "r²SCAN-D4": 150.5, "r²SCAN+rVV10": 174.1, "PBE0-D4": 143.2}], "agreement": {"margin": 2.0, "all methods": {"on_each_member's_sign": {"agree": 3, "disagree": 0}, "on_each_pair's_order": {"agree": 2, "disagree": 0, "too_close_to_tell": 1}}, "r²SCAN-D4 against rev-vdW-DF2": {"on_each_member's_sign": {"agree": 3, "disagree": 0}, "on_each_pair's_order": {"agree": 2, "disagree": 0, "too_close_to_tell": 1}, "mean_difference": -13.0, "mean_absolute_difference_as_percent_of_the_mean_size": 8.9, "mean_absolute_difference_in_changes_between_members_as_percent_of_their_mean_size": 27.8}, "r²SCAN+rVV10 against rev-vdW-DF2": {"on_each_member's_sign": {"agree": 3, "disagree": 0}, "on_each_pair's_order": {"agree": 2, "disagree": 0, "too_close_to_tell": 1}, "mean_difference": 4.57, "mean_absolute_difference_as_percent_of_the_mean_size": 3.1, "mean_absolute_difference_in_changes_between_members_as_percent_of_their_mean_size": 4.5}, "PBE0-D4 against rev-vdW-DF2": {"on_each_member's_sign": {"agree": 3, "disagree": 0}, "on_each_pair's_order": {"agree": 2, "disagree": 0, "too_close_to_tell": 1}, "mean_difference": -17.5, "mean_absolute_difference_as_percent_of_the_mean_size": 12.0, "mean_absolute_difference_in_changes_between_members_as_percent_of_their_mean_size": 42.1}}}]}